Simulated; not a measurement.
{"formula": "MgCuSn2As4", "space_group": "I-4", "property": "Bader charges", "method": {"name": "r²SCAN+rVV10, with Bader's analysis of the density", "program": "our DFT code", "known_error": "In our tests on over 100 crystals, our DFT code's and VASP's mean charges of an element differed by 0.01 e in the median, and by about 0.3 e at most, in perchlorates, where our DFT code's match a calculation with all the electrons."}, "notes": ["A Bader charge is not an oxidation state: in a salt it's usually smaller, and in an alloy it also counts how the atoms share the space.", "Our own script averages the atoms' charges, and gives any maximum of the density on a bond between two like atoms of a non-metal or metalloid to those atoms.", "Electrons between the atoms, as in an electride, count as an atom's unless the density has a maximum there.", "The values leave out spin–orbit coupling."], "values": {"mean_charges_e": {"Mg": 1.57, "Cu": 0.25, "Sn": 0.78, "As": -0.84}, "mean_basin_volumes_Å3": {"Mg": 7.2, "Cu": 15.9, "Sn": 25.1, "As": 32.5}}, "structure": {"cell": {"a": 5.882, "c": 11.766}, "sites": [["Mg", "2a", 0, 0, 0], ["Cu", "2c", 0, 0.5, 0.25], ["Sn", "2b", 0, 0, 0.5], ["Sn", "2d", 0, 0.5, 0.75], ["As", "8g", 0.2289, 0.2675, 0.1327]], "relaxed_in": "r²SCAN+rVV10", "starting_structure": "a calculated one from the Open Quantum Materials Database"}, "ground_state": {"method": "r²SCAN+rVV10", "program": "our DFT code", "energy_above_hull_meV_per_atom": 63, "magnetic_order": "none"}, "run_times": {"this_property": ["Our DFT code, r²SCAN+rVV10 single point with Bader charges (8 atoms, 432 k-points): 47 s on 4 vCPUs (AMD EPYC)."]}}